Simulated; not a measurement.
{"formula": "Tl2TiBr5Cl", "space_group": "I4mm", "property": "relaxed structure and formation energy", "method": {"name": "r²SCAN+rVV10", "program": "our DFT code"}, "notes": ["The values with spin–orbit coupling rest on a further run, with no atom moved. All the others leave it out. In our tests on six compounds, our DFT code and VASP differed by 0.01 eV per atom on average in the coupling's effect on the formation energy.", "The hull is built from a list of measured and predicted phases of these elements, in the same method. Most of those were relaxed by a learned potential and then loosely by DFT, which in a few left the potential's cell as it was.", "In our tests the cohesive energies of 22 transition metals missed by 0.4 eV per atom on average, and a compound carries its elements' errors in proportion.", "Without spin–orbit coupling, which lowers free atoms of Tl, Pb, Bi and Po, the cohesive energy is too high.", "A label such as Br1 counts that element's sites, in the structure's order.", "Our list of phases has no other structure of this formula, so none was compared.", "The gap of a halide in r²SCAN+rVV10 is typically 25 to 35% too narrow, by our tests."], "structure": {"cell": {"a": 7.256, "c": 9.91}, "sites": [["Tl", "4b", 0, 0.5, 0], ["Ti", "2a", 0, 0, 0.2539], ["Br", "2a", 0, 0, 1.0021], ["Br", "8c", 0.2446, 0.2446, 0.2496], ["Cl", "2a", 0, 0, 0.4872]], "relaxed_in": "r²SCAN+rVV10", "before_relaxation": {"source": "a calculated one from the Alexandria database", "space_group": "I4mm", "cell": {"a": 7.49, "c": 10.247}, "sites": [["Tl", "4b", 0, 0.5, 0], ["Ti", "2a", 0, 0, 0.2253], ["Br", "2a", 0, 0, 0.9795], ["Br", "8c", 0.2396, 0.2396, 0.2214], ["Cl", "2a", 0, 0, 0.4515]]}}, "values": {"formation_energy_eV_per_atom": -1.287, "energy_above_hull_meV_per_atom": 5, "cohesive_energy_eV_per_atom": 3.32, "band_gap_eV": 1.59, "gap_is_direct": false, "least_direct_gap_eV": 1.63, "density_g_per_cm3": 5.67, "volume_Å3_per_atom": 28.99, "magnetic_order": "none", "formation_energy_with_spin_orbit_eV_per_atom": -1.243, "band_gap_with_spin_orbit_eV": 1.53, "least_direct_gap_with_spin_orbit_eV": 1.53, "dimensions_of_bonding": 3, "is_polar": true, "nearest_neighbours_Å": {"Ti–Cl": 2.31, "Ti–Br": 2.49, "Tl–Br": 3.56}, "neighbours": {"Tl": "10 Br (4 at 3.56, 4 at 3.57 and 2 at 3.63 Å)", "Ti": "1 Cl at 2.31 Å and 5 Br (1 at 2.49 and 4 at 2.51 Å) [TiClBr₅ octahedron]", "Br1": "1 Ti at 2.49 Å and 4 Tl at 3.63 Å", "Br2": "1 Ti at 2.51 Å and 4 Tl (2 at 3.56 and 2 at 3.57 Å)", "Cl": "1 Ti at 2.31 Å"}, "shortest_distances_of_other_pairs_Å": {"Tl–Cl": 3.63}, "lowest_mixture_of_other_formulas": [{"formula": "Tl2TiBr6", "space_group": "P2_1/c", "share_of_atoms": 0.5, "formation_energy_eV_per_atom": -1.214, "structure_is_from": "Alexandria"}, {"formula": "Tl2TiBr4Cl2", "space_group": "C2/m", "share_of_atoms": 0.5, "formation_energy_eV_per_atom": -1.369, "structure_is_from": "Alexandria"}], "energy_above_that_mixture_meV_per_atom": 5}, "notes_on_the_results": {"notes": ["DFT reaches this structure both by itself and after a learned potential has taken the relaxation's first steps. No distortion of lower symmetry was looked for, except any that an order of spins or orbitals brings, so the crystal may be unstable against one.", "Through its 10 Br, Tl shares faces with 6 Tl and 2 Ti, edges with 2 Ti, and corners with 10 Tl. Through its 5 Br and 1 Cl, Ti shares faces with 4 Tl, and edges with 4 Tl.", "The formation energy is relative to hcp Tl, ω-Ti (lower in r²SCAN+rVV10 than its usual form), solid Br₂ and Cl₂ molecules.", "No moments survive from a start with parallel spins.", "The band gap is indirect, from the zone-boundary point k = (0.5, 0.5, 0) to Γ. The least direct gap lies at Γ. Here k is in the reciprocal axes of the conventional cell."], "on_the_method": {"known_error": "On compounds with a large volume per atom in our tests, it missed measured formation enthalpies by 0.06 eV per atom and volumes by 1.7% on average. Its competing phases and elements may have used any of our builds. Put on one zero, their energies agreed within 0.13 meV per atom in nine of ten, but about one magnetic run in fifty ended in another state."}}, "run_times": {"relaxation_and_ground_state": ["The learned potential PET-MAD, first guess at the structure, which DFT may not use (9 atoms): 25 s on 4 vCPUs (Intel Xeon).", "Our DFT code, r²SCAN+rVV10 single point, 3 runs (9 atoms): from 10 s (3×3×3 k-mesh) to 20 s (45 k-points, spin-polarised) on 4 vCPUs (Intel Xeon), summing to 47 s.", "Our DFT code, r²SCAN+rVV10 relaxation, 3 runs (9 atoms): from 13 s (3×3×3 k-mesh, 3 steps) to 23 s (45 k-points, 6 steps) on 4 vCPUs (Intel Xeon), summing to 52 s.", "Our DFT code, r²SCAN+rVV10 relaxation (9 atoms, 144 k-points, 2 steps): 7 s on 16 vCPUs (Intel Xeon).", "Our DFT code, r²SCAN+rVV10 single point with band energies, 2 runs (9 atoms, 75 k-points): 19 s (bands at 14 k-points) and 28 s (bands at 37 k-points) on 4 vCPUs (Intel Xeon).", "Our DFT code, r²SCAN+rVV10+SOC single point with band energies (9 atoms, 3×3×3 k-mesh, bands at 9 k-points): 9 s on 16 vCPUs (Intel Xeon).", "Together these used 16 vCPU-minutes."]}}